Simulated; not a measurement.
{"material": "RuAl(110) on MoSi-ended Mo₃Si(001) (A15 structure)", "family": "metal films on silicides and a germanide", "design": {"metal": "RuAl(110)", "substrate": "Mo3Si(001):MoSi"}, "interface": "RuAl(110) on MoSi-ended Mo₃Si(001) (A15 structure)", "metal_structure": "caesium chloride", "model": "A clean film on a clean face, at 0 K. It is strained to a common cell with at least six of its atoms to a layer, and never to a smaller one or a multiple of that, even where the two lattices match, so it usually meets the face at many different sites. The work of adhesion is the work to part them, or twice the metal's surface energy if that is less. The contact angle follows from it by the Young–Dupré equation.", "method": "r²SCAN+rVV10 with PAW at 450 eV, in the DFT code. The learned potential PET-MAD searched for the face's reconstruction and the film's placing, and DFT relaxed the lowest that it found, with the ceramic's lower half held and the film's outer layers rigid. There is no dipole correction. Each material's crystal and surface energy, and an insulator's band edges, were calculated once beforehand, and aren't among this design's timed runs.", "check_against_measurements": {"summary": "No measurement of wetting was found for these crystals, so the values are unchecked. On insulating oxides and halides, the same method's changes were 0.73 J/m² off, against 0.84 for predicting none.", "properties": {}}, "known_limit": "The work to part is the strained film's, while the metal's surface energy is the unstrained one. The contact angle, the cap on the work of adhesion and any interface energy therefore mix the two, and may be biased where the strain changes the film's area by over 5%, as it does in this cell. The size of that bias wasn't calculated.", "warnings": ["This face's ending names its highest atoms, or an ionic crystal's highest cation, which needn't make up its whole outer plane.", "The film is perfectly ordered, and none of its elements is let gather at a face. Its contact angle is only formal."], "work_of_adhesion_J_per_m2": 4.33, "work_to_part_J_per_m2": 4.33, "work_to_part_before_sides_relax_J_per_m2": 4.64, "work_to_part_by_PET_MAD_J_per_m2": 3.88, "given_back_as_sides_relax_J_per_m2": {"film": 0.21, "ceramic": 0.1}, "contact_angle_degrees": 53, "metal_surface_energy_J_per_m2": 2.7, "ceramic_surface_energy_mean_of_both_faces_J_per_m2": 3.13, "first_layer_above_highest_ceramic_atom_angstrom": 2.1, "first_layer_to_nearest_ceramic_atom": {"Al–Mo": {"least_angstrom": 2.72, "mean_angstrom": 2.78, "film_atoms": 6, "film_atoms_near_the_least": 6, "near_means_within_angstrom": 0.35}, "Al–Si": {"least_angstrom": 2.67, "mean_angstrom": 2.94, "film_atoms": 6, "film_atoms_near_the_least": 4, "near_means_within_angstrom": 0.35}, "Ru–Mo": {"least_angstrom": 2.53, "mean_angstrom": 2.59, "film_atoms": 6, "film_atoms_near_the_least": 6, "near_means_within_angstrom": 0.35}, "Ru–Si": {"least_angstrom": 2.43, "mean_angstrom": 2.64, "film_atoms": 6, "film_atoms_near_the_least": 4, "near_means_within_angstrom": 0.35}}, "in_the_top_angstrom_of_a_cell_of_the_bare_face": "1 Si and 2 Mo", "area_angstrom2": 71.3, "film_principal_strains": [0.0026, -0.0548], "angle_as_laid_between_film_shortest_in_plane_bond_and_face_shortest_repeat_degrees": 0.0, "k_mesh": [5, 2, 1], "crystals": ["Mo₃Si is indexed in Pm-3n, with a = 4.874 Å, as DFT relaxed it. It started from the Crystallography Open Database's entry 1539541, which PET-MAD relaxed first.", "RuAl is indexed in Pm-3m, with a = 2.977 Å, as DFT relaxed it. It started from the Crystallography Open Database's entry 1527371, which PET-MAD relaxed first."], "structure_relaxed_by_PET_MAD": {"cell_angstrom": [[4.874, 0.0, 0.0], [0.0, 14.622, 0.0], [0.0, 0.0, 27.928]], "elements": ["Mo", "Mo", "Mo", "Mo", "Mo", "Mo", "Si", "Si", "Si", "Mo", "Mo", "Mo", "Mo", "Mo", "Mo", "Mo", "Mo", "Mo", "Si", "Si", "Si", "Mo", "Mo", "Mo", "Mo", "Mo", "Mo", "Mo", "Mo", "Mo", "Si", "Si", "Si", "Mo", "Mo", "Mo", "Mo", "Mo", "Mo", "Mo", "Mo", "Mo", "Si", "Si", "Si", "Mo", "Mo", "Mo", "Al", "Al", "Al", "Al", "Al", "Al", "Ru", "Ru", "Ru", "Ru", "Ru", "Ru", "Al", "Al", "Al", "Al", "Al", "Al", "Ru", "Ru", "Ru", "Ru", "Ru", "Ru", "Al", "Al", "Al", "Al", "Al", "Al", "Ru", "Ru", "Ru", "Ru", "Ru", "Ru", "Al", "Al", "Al", "Al", "Al", "Al", "Ru", "Ru", "Ru", "Ru", "Ru", "Ru"], "positions_angstrom": [[1.349, -0.099, 13.705], [1.162, 4.883, 13.739], [1.146, 9.855, 13.676], [3.808, 14.589, 13.773], [3.588, 4.929, 13.783], [3.551, 9.722, 13.746], [2.555, 12.172, 13.888], [2.47, 2.427, 13.899], [2.281, 7.34, 13.914], [4.932, 12.186, 12.805], [4.894, 2.432, 12.963], [4.773, 7.314, 12.844], [2.442, 10.965, 11.407], [2.47, 1.214, 11.458], [2.394, 6.098, 11.437], [2.484, 13.396, 11.419], [2.423, 3.658, 11.462], [2.382, 8.525, 11.421], [4.912, 0.006, 11.409], [4.834, 4.869, 11.428], [4.835, 9.742, 11.4], [0.02, 12.183, 10.307], [0.01, 2.437, 10.36], [-0.025, 7.31, 10.332], [1.218, 0.0, 9.016], [1.218, 4.874, 9.016], [1.218, 9.748, 9.016], [3.656, 0.0, 9.016], [3.656, 4.874, 9.016], [3.656, 9.748, 9.016], [2.437, 12.185, 9.016], [2.437, 2.437, 9.016], [2.437, 7.311, 9.016], [4.874, 12.185, 7.788], [4.874, 2.437, 7.788], [4.874, 7.311, 7.788], [2.437, 10.961, 6.641], [2.437, 1.213, 6.641], [2.437, 6.087, 6.641], [2.437, 13.409, 6.641], [2.437, 3.661, 6.641], [2.437, 8.535, 6.641], [4.874, 14.622, 6.46], [4.874, 4.874, 6.46], [4.874, 9.748, 6.46], [0.002, 12.185, 5.5], [0.002, 2.436, 5.5], [0.002, 7.31, 5.5], [3.477, 15.865, 16.188], [5.096, 13.432, 16.077], [6.737, 18.327, 16.164], [3.528, 23.134, 16.189], [5.08, 20.728, 16.072], [6.716, 25.596, 16.157], [5.904, 15.919, 15.795], [2.655, 13.44, 15.96], [4.313, 18.262, 15.857], [5.967, 23.14, 15.838], [2.644, 20.716, 15.978], [4.282, 25.641, 15.817], [5.103, 17.074, 18.178], [6.718, 14.655, 18.158], [3.48, 19.501, 18.171], [5.107, 24.393, 18.137], [6.734, 21.953, 18.19], [3.477, 26.82, 18.17], [4.293, 14.636, 18.188], [5.91, 26.834, 18.178], [2.664, 17.081, 18.177], [4.305, 21.938, 18.179], [5.907, 19.514, 18.187], [2.67, 24.387, 18.177], [3.479, 15.858, 20.322], [5.104, 13.421, 20.322], [6.729, 18.295, 20.322], [3.479, 23.169, 20.322], [5.104, 20.732, 20.322], [6.729, 25.606, 20.322], [5.916, 15.858, 20.323], [2.667, 13.421, 20.323], [4.292, 18.295, 20.323], [5.916, 23.169, 20.323], [2.667, 20.732, 20.323], [4.292, 25.606, 20.323], [5.104, 17.076, 22.428], [6.729, 14.639, 22.428], [3.479, 19.513, 22.428], [5.104, 24.388, 22.428], [6.729, 21.95, 22.428], [3.479, 26.824, 22.428], [4.292, 14.639, 22.428], [5.916, 26.824, 22.428], [2.667, 17.076, 22.428], [4.292, 21.95, 22.428], [5.916, 19.513, 22.428], [2.667, 24.387, 22.428]]}, "structure_relaxed_by_DFT": {"cell_angstrom": [[4.874, 0.0, 0.0], [0.0, 14.622, 0.0], [0.0, 0.0, 27.928]], "elements": ["Mo", "Mo", "Mo", "Mo", "Mo", "Mo", "Si", "Si", "Si", "Mo", "Mo", "Mo", "Mo", "Mo", "Mo", "Mo", "Mo", "Mo", "Si", "Si", "Si", "Mo", "Mo", "Mo", "Mo", "Mo", "Mo", "Mo", "Mo", "Mo", "Si", "Si", "Si", "Mo", "Mo", "Mo", "Mo", "Mo", "Mo", "Mo", "Mo", "Mo", "Si", "Si", "Si", "Mo", "Mo", "Mo", "Al", "Al", "Al", "Al", "Al", "Al", "Ru", "Ru", "Ru", "Ru", "Ru", "Ru", "Al", "Al", "Al", "Al", "Al", "Al", "Ru", "Ru", "Ru", "Ru", "Ru", "Ru", "Al", "Al", "Al", "Al", "Al", "Al", "Ru", "Ru", "Ru", "Ru", "Ru", "Ru", "Al", "Al", "Al", "Al", "Al", "Al", "Ru", "Ru", "Ru", "Ru", "Ru", "Ru"], "positions_angstrom": [[1.342, -0.096, 13.682], [1.163, 4.887, 13.739], [1.102, 9.858, 13.674], [3.819, 14.594, 13.763], [3.601, 4.939, 13.752], [3.515, 9.708, 13.75], [2.537, 12.175, 13.852], [2.49, 2.422, 13.862], [2.288, 7.334, 13.889], [4.927, 12.187, 12.789], [4.912, 2.436, 12.937], [4.763, 7.317, 12.831], [2.426, 10.966, 11.396], [2.47, 1.218, 11.437], [2.4, 6.106, 11.43], [2.472, 13.389, 11.416], [2.436, 3.656, 11.446], [2.382, 8.523, 11.415], [4.897, 0.012, 11.393], [4.855, 4.865, 11.41], [4.82, 9.744, 11.382], [0.003, 12.186, 10.31], [0.008, 2.44, 10.364], [-0.025, 7.306, 10.338], [1.218, 0.0, 9.016], [1.218, 4.874, 9.016], [1.218, 9.748, 9.016], [3.656, 0.0, 9.016], [3.656, 4.874, 9.016], [3.656, 9.748, 9.016], [2.437, 12.185, 9.016], [2.437, 2.437, 9.016], [2.437, 7.311, 9.016], [4.874, 12.185, 7.788], [4.874, 2.437, 7.788], [4.874, 7.311, 7.788], [2.437, 10.961, 6.641], [2.437, 1.213, 6.641], [2.437, 6.087, 6.641], [2.437, 13.409, 6.641], [2.437, 3.661, 6.641], [2.437, 8.535, 6.641], [4.874, 14.622, 6.46], [4.874, 4.874, 6.46], [4.874, 9.748, 6.46], [0.002, 12.185, 5.5], [0.002, 2.436, 5.5], [0.002, 7.31, 5.5], [3.469, 15.884, 16.174], [5.112, 13.437, 16.056], [6.764, 18.319, 16.146], [3.576, 23.129, 16.189], [5.096, 20.729, 16.054], [6.707, 25.613, 16.138], [5.894, 15.939, 15.771], [2.669, 13.446, 15.914], [4.337, 18.256, 15.822], [6.025, 23.144, 15.822], [2.66, 20.71, 15.945], [4.272, 25.637, 15.798], [5.105, 17.079, 18.165], [6.731, 14.655, 18.133], [3.489, 19.499, 18.149], [5.122, 24.398, 18.121], [6.756, 21.954, 18.174], [3.484, 26.823, 18.15], [4.304, 14.637, 18.144], [5.916, 26.843, 18.147], [2.666, 17.081, 18.153], [4.325, 21.933, 18.149], [5.915, 19.515, 18.145], [2.684, 24.391, 18.139], [3.487, 15.859, 20.284], [5.112, 13.422, 20.284], [6.737, 18.296, 20.284], [3.487, 23.17, 20.284], [5.112, 20.733, 20.284], [6.737, 25.607, 20.284], [5.924, 15.859, 20.284], [2.675, 13.422, 20.284], [4.3, 18.296, 20.284], [5.924, 23.17, 20.284], [2.675, 20.733, 20.284], [4.3, 25.607, 20.284], [5.112, 17.078, 22.389], [6.737, 14.64, 22.389], [3.487, 19.515, 22.389], [5.112, 24.389, 22.389], [6.737, 21.952, 22.389], [3.487, 26.826, 22.389], [4.3, 14.64, 22.389], [5.924, 26.826, 22.389], [2.675, 17.078, 22.389], [4.3, 21.952, 22.389], [5.924, 19.514, 22.389], [2.675, 24.389, 22.389]]}, "run_times": ["search of a film's placings with PET-MAD (96 atoms): 58 s on 16 vCPUs (AMD EPYC).", "r²SCAN+rVV10 relaxation of a slab, 5 runs (48 to 96 atoms): 72 to 205 s each on 16 vCPUs (AMD EPYC, Intel Xeon)."]}